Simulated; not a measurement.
{"formula": "Co2B2O5", "space_group": "P-1", "property": "refractive index and optical absorption", "method": {"name": "r²SCAN+U by independent particles, moved to HSE06's gap, without excitons, local fields, phonons or spin–orbit coupling", "program": "dft", "known_error": "We have no test on magnets, and in our tests on 54 other crystals with direct gaps over 1.2 eV, it missed the refractive index measured below the gap by 3% on average."}, "notes": ["In a magnet one shift for all transitions is crude, and those within an ion's own shell, which colour many such crystals, are missing.", "The onsets share the error of HSE06's gap. In our tests on 44 magnetic insulators of 3d metals, HSE06 missed the measured gap, mostly an edge of absorption, by 0.7 eV on average, and was usually too wide.", "The remaining notes are on the crystal's structure and ground state.", "In our tests on oxides, the gap in r²SCAN with a U missed measured ones by 0.5 eV on average, and was about as often too wide as too narrow.", "r²SCAN+U can choose the wrong magnetic order, or give one to a crystal that really has none."], "structure": {"cell": {"a": 3.174, "b": 6.168, "c": 9.254, "alpha": 104.41, "beta": 90.57, "gamma": 92.02}, "sites": [["Co", "2i", 0.2286, 0.2174, 0.3594], ["Co", "2i", 0.2631, 0.6279, 0.8996], ["B", "2i", 0.1653, 0.1176, 0.8296], ["B", "2i", 0.1995, 0.6823, 0.354], ["O", "2i", 0.0617, 0.8618, 0.2992], ["O", "2i", 0.2419, 0.4782, 0.2558], ["O", "2i", 0.2383, 0.3011, 0.945], ["O", "2i", 0.2709, 0.7209, 0.5018], ["O", "2i", 0.2832, 0.9057, 0.8174]], "relaxed_in": "r²SCAN+U (U = 2.3 eV on Co)", "starting_structure": "a measured one from the Crystallography Open Database"}, "values": {"refractive_index_at_long_wavelengths": 1.78, "electronic_permittivity": 3.15, "refractive_index_at_589_nm": 1.8, "refractive_index_at_589_nm_by_polarisation": {"at 33° from a": 1.75, "at 39° from b": 1.81, "at 46° from c": 1.84}, "birefringence_at_long_wavelengths": 0.084, "birefringence_at_589_nm": 0.089, "abbe_number": 49, "onset_of_direct_absorption_at_1_per_μm_eV": 4.76, "onset_above_band_gap_eV": 0.24, "onset_of_direct_absorption_at_10_per_μm_eV": 5.94, "direct_absorption_at_589_nm_per_μm": 0, "efficiency_of_an_ideal_solar_cell_0.5_μm_thick_by_direct_absorption_percent": 0.0}, "measured": ["Measured: refractive index 1.86 (at 589 nm, greatest principal value).", "Measured: refractive index 1.82 (at 589 nm, least principal value)."], "ground_state": {"method": "r²SCAN+U", "program": "dft", "energy_above_hull_meV_per_atom": 24, "magnetic_order": "antiferromagnetic"}, "notes_on_the_results": {"notes": ["Every transition is moved up by 1.19 eV, which makes the least direct gap 4.58 eV, as in HSE06. The band gap in HSE06 is 4.52 eV, and without phonons nothing is absorbed between the two.", "The transition across r²SCAN+U's least direct gap is weak: its Kane energy 2|p|²/m is 0.01 eV, as a mean over polarisations. No transition at that point up to 3.0 eV higher has a mean Kane energy of 1 eV.", "Some polarisation reaches 1 per μm at 4.59 eV, and at 4.95 eV all of them do, a spread of 0.36 eV.", "Up to 12 eV, the mean ε₂, smoothed, has a peak of 3.0 at 10.9 eV."]}, "run_times": {"this_property": ["HSE06 single point with band energies (36 atoms, 20 k-points, bands at 2 k-points, spin-polarised): 21 min on 16 vCPUs (AMD EPYC).", "r²SCAN+U single point with independent-particle optics, 2 runs (36 atoms, 120 k-points, spin-polarised): 97 s (1 k-point for the optics, 91 empty bands) and 46 min (126 empty bands) on 16 vCPUs.", "Together these used 18 vCPU-hours."]}}